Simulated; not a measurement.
{"stack_from_the_bottom_up": "Ir(111) | 2 atomic planes of TiN(001) | Ir(111)", "subject": "The electrical resistance and the adhesion of a thin crystalline layer between two conductors, as at the floor of a via in a chip's wiring.", "series": ["Conductors on both sides of 2 atomic planes of TiN(001) (what changes is the conductor, and with it the match of the lattices)", "Films of TiN(001) between two crystals of Ir(111) (what changes is the film's thickness)"], "method": {"structure": "Plane-wave PAW r²SCAN in our DFT code, at 0 K, with a smooth cutoff centred on 570 eV and no spin–orbit coupling. The slab has 204 atoms and 101 Å², with vacuum beyond it and a dipole correction. Its crystals share one plane lattice, at which each bulk was relaxed along the normal. Each lead's outer planes keep that bulk's spacing, and the upper ones move as one block. The rest was relaxed with 8 k-points in the plane and 0.2 eV of Gaussian smearing, without spin.", "search": "The learned potentials PET-MAD-XS and PET-MAD proposed forms, in 360 relaxations and short anneals. Those varied each crystal's translation and twin, and the number of each lead's atoms at its face (by whole formula units), which come from or go to its bulk. 2 of 2 independent searches ended within 0.01 J/m² of PET-MAD's lowest. r²SCAN relaxed 6 forms, and the lowest that kept both leads' crystals whole is given, whose start PET-MAD had put 0.05 J/m² over its own. The faces, their terminations and orientation, and the repeat were chosen, and not searched. The interfaces were kept sharp, so mixing and reaction weren't tried.", "resistance": "Landauer transmission at zero bias between two semi-infinite perfect crystals, from plane-wave PAW DFT in our DFT code, in r²SCAN, PBEsol and LAK (the meta-GGA of Lebeda, Aschebrock and Kümmel), all on one structure. The junction's potential comes from a slab of 364 atoms, with about 15 Å or more of each crystal, k-points that span 38 Å or more, a Gaussian smearing of 0.1 eV and no search for lower electronic states. Each crystal's potential comes from a bulk run of its own. The plane waves fade out smoothly around 570 eV in r²SCAN, 480 eV in PBEsol and 570 eV in LAK. The conductance per area, G, is averaged over the electrons' energies at 300 K, with the atoms at rest, and is summed over 52 inequivalent k-points in r²SCAN, on a fixed mesh of 10×10. With G₁ and G₂ the perfect crystals' ballistic conductances, the specific resistance is 1/G − (1/G₁ + 1/G₂)/2, a formula that takes the arriving electrons' directions to be randomised. 1 fΩ m² is 10⁻¹⁵ Ω m².", "adhesion": "The work of adhesion parts two materials. A bare lead is left with a perfect, pure face, for which any atoms come from or go to its bulk, and a film stays on its other side. Each half keeps the stack's plane lattice, and was shaken and relaxed by r²SCAN, with no search for reconstructions. The energies are single points with 18 k-points and 0.15 eV of smearing, extrapolated to none, each with a search for lower electronic states, which tries other magnetic orders in r²SCAN only. PBEsol and RPBE use r²SCAN's structures, scaled evenly to their own mean volume of the two leads."}, "checks_and_errors": {"resistance": "This method missed its lab check. On sharp joins of 27 pairs of elemental metals, the main method differed from the resistances measured in cold, mostly sputtered multilayers by a factor of 1.8 on average, with 16 too high, and several off by over threefold. A magnet counted by a quarter of the sum of its two spins' resistances. Without the 4 pairs that mix most in those samples the mean factor was 1.6. Where two pairs' measurements differ by over 75%, it ordered them rightly 83% of the time. Through a layer of h-BN it was many orders of magnitude under the one measurement, whose transferred sheet may not have been in clean contact. We found no usable measurement for a conducting liner, a residue or a compound's join. As a second code, SIESTA with TBtrans repeated 88 of our smaller junctions in PBEsol, on the same structures and by the same formula. Of those, 53 had a liner or residue, and 81 were drawn at random. It gave no result on 2 more. It hadn't finished 2 more. Our DFT code's whole resistance differed from SIESTA's by a median 1.9%, and by at most 17%.", "adhesion": "Works of adhesion missed our lab check, on 12 similar pairs, nearly all with Cu. Clean cells at 0 K differed from the measurements, most of which were made hot, by 99% of their size on average (10 too high).", "our_tests_of_these_stacks": "In 12 stacks, longer leads with refined k-points moved the resistance by under 4%, but by 9% through graphene. In eight, denser k-points moved the work by under 1%. Relaxing 4 Å more of each lead moved the work by up to 3%, and the resistance by up to 4% in six joins and by 5, 9 and 21% through three crystalline films. In 11 such stacks drawn at random, a search of twice the effort from another seed found a form over 0.01 J/m² lower once, by 0.08 J/m². The match matters more: Mo(001) | TiN(001) | Mo(001) had about three times the resistance and twice the adhesion with Mo[100] along TiN[110], atom for atom, as with their cube axes aligned, at 8:9 cells.", "limits": "The film has no vacancies or grain boundaries, and its atoms are at rest, so it lacks a real film's own resistivity, and its resistance needn't rise with its thickness. A real liner is often amorphous, off its formula or oxidised. A small repeat has no widely spaced misfit dislocations, and fixes the crystals' orientation and strain."}, "layers_in_r²SCAN": {"lower Ir": {"crystal": "fcc", "surface_cells": 16, "principal_strains_in_the_plane_percent": [-0.1, -1.2], "strain_along_the_normal_percent": 0.3}, "TiN": {"crystal": "rock salt", "surface_cells": 11, "principal_strains_in_the_plane_percent": [2.4, 0.2], "height_from_its_lowest_atom_to_its_highest_A": 2.5, "mean_and_largest_distance_of_an_atom_from_its_crystal's_site_A": [0.16, 0.31], "least_angle_between_its_closest_rows_of_metal_atoms_and_those_of_the_crystal_below_deg": 4}, "upper Ir": {"crystal": "fcc", "surface_cells": 16, "principal_strains_in_the_plane_percent": [-0.1, -1.2], "strain_along_the_normal_percent": 0.3, "least_angle_between_its_closest_rows_of_metal_atoms_and_those_of_the_crystal_below_deg": 4, "orientation": "the lower lead's, turned by 180° about the normal"}, "atoms_added_to_the_lower_and_the_upper_lead's_perfect_face": [0, 0]}, "resistance": {"by_method": {"r²SCAN": {"specific_resistance_fOhm_m2": 2.4, "conductance_per_fOhm_m2": 0.3418, "perfect_crystal's_ballistic_conductance_per_fOhm_m2": 1.9, "percent_of_channels_reflected": 82.0, "change_in_the_resistance_on_every_other_k_point_percent": -2.5}, "PBEsol": {"specific_resistance_fOhm_m2": 2.12, "conductance_per_fOhm_m2": 0.3787, "perfect_crystal's_ballistic_conductance_per_fOhm_m2": 1.93, "percent_of_channels_reflected": 80.4, "change_in_the_resistance_on_every_other_k_point_percent": -2.0}, "LAK": {"specific_resistance_fOhm_m2": 2.63, "conductance_per_fOhm_m2": 0.3162, "perfect_crystal's_ballistic_conductance_per_fOhm_m2": 1.87, "percent_of_channels_reflected": 83.1, "change_in_the_resistance_on_every_other_k_point_percent": -2.3}, "PBEsol+SOC": {"no_result": "It ran out of memory."}}, "range_across_methods_as_percent_of_their_mean": 21.2, "what_it_adds_to_a_via_of_10_by_10_nm_in_r²SCAN_ohm": 24.0}, "adhesion": {"lower Ir | TiN": {"work_of_adhesion_J_m2": {"r²SCAN": 1.82, "PBEsol": 2.03, "RPBE": 1.17}, "work_functions_of_the_parted_faces_in_r²SCAN_eV": {"lower half": 5.58, "upper half": 2.99}}, "TiN | upper Ir": {"work_of_adhesion_J_m2": {"r²SCAN": 1.82, "PBEsol": 2.03, "RPBE": 1.17}, "work_functions_of_the_parted_faces_in_r²SCAN_eV": {"lower half": 2.99, "upper half": 5.58}}}, "with_copper_for_comparison": {"Cu(111) | 2 atomic planes of TiN(001) | Cu(111)": {"specific_resistance_fOhm_m2": {"r²SCAN": 1.26, "PBEsol": 1.24, "LAK": 1.28}, "work_of_adhesion_J_m2": {"r²SCAN": 1.48, "PBEsol": 1.62, "RPBE": 0.89}}}, "bonds_and_charges_in_r²SCAN": {"lower Ir | TiN": {"spacing_of_the_two_first_layers_A": 2.38, "their_ranges_of_heights_A": [0.45, 0.49], "pairs_of_the_two_materials": {"Ir-N": {"shortest_A": 2.2, "within_2.54_A": {"per_nm2": 5.9, "mean_A": 2.23}}, "Ir-Ti": {"shortest_A": 2.51, "within_3.43_A": {"per_nm2": 36.6, "mean_A": 2.9}}}, "atoms_at_the_interface": {"lower Ir": {"Ir": {"atoms": 16, "mean_bader_charge_e": -0.2}}, "TiN": {"Ti": {"atoms": 11, "mean_bader_charge_e": 1.89}, "N": {"atoms": 11, "mean_bader_charge_e": -1.58}}}}, "TiN | upper Ir": {"spacing_of_the_two_first_layers_A": 2.45, "their_ranges_of_heights_A": [0.51, 0.34], "pairs_of_the_two_materials": {"N-Ir": {"shortest_A": 2.17, "within_2.54_A": {"per_nm2": 4.0, "mean_A": 2.21}}, "Ti-Ir": {"shortest_A": 2.54, "within_3.43_A": {"per_nm2": 35.6, "mean_A": 2.9}}}, "atoms_at_the_interface": {"TiN": {"Ti": {"atoms": 11, "mean_bader_charge_e": 1.88}, "N": {"atoms": 11, "mean_bader_charge_e": -1.6}}, "upper Ir": {"Ir": {"atoms": 16, "mean_bader_charge_e": -0.23}}}}, "the leads' deeper relaxed planes": {"lower Ir": {"Ir": {"atoms": 32, "mean_bader_charge_e": 0.01}}, "upper Ir": {"Ir": {"atoms": 32, "mean_bader_charge_e": 0.01}}}, "net_bader_charge_e_per_nm2": {"lower Ir": -2.9, "TiN": 6.3, "upper Ir": -3.4}}, "structure": {"about": "The relaxed slab. Its first 32 atoms and its next 32 are perfect crystal, which the lower and the upper lead continue.", "cell_A": [[9.6897, 0.0, 0.0], [2.9572, 10.4357, 0.0], [0.0, 0.0, 39.0]], "atoms_A": [["Ir", 4.454, 4.363, 8.727], ["Ir", 7.061, 5.015, 8.727], ["Ir", 9.669, 5.667, 8.727], ["Ir", 2.586, 6.319, 8.727], ["Ir", 5.193, 6.972, 8.727], ["Ir", 7.801, 7.624, 8.727], ["Ir", 10.408, 8.276, 8.727], ["Ir", 3.325, 8.928, 8.727], ["Ir", 5.933, 9.581, 8.727], ["Ir", 8.54, 10.233, 8.727], ["Ir", 8.19, 0.449, 8.727], ["Ir", 1.107, 1.102, 8.727], ["Ir", 3.715, 1.754, 8.727], ["Ir", 6.322, 2.406, 8.727], ["Ir", 8.929, 3.058, 8.727], ["Ir", 1.847, 3.71, 8.727], ["Ir", 5.568, 5.453, 6.5], ["Ir", 8.175, 6.106, 6.5], ["Ir", 10.782, 6.758, 6.5], ["Ir", 3.7, 7.41, 6.5], ["Ir", 6.307, 8.062, 6.5], ["Ir", 8.914, 8.715, 6.5], ["Ir", 11.521, 9.367, 6.5], ["Ir", 4.439, 10.019, 6.5], ["Ir", 4.089, 0.236, 6.5], ["Ir", 6.696, 0.888, 6.5], ["Ir", 9.303, 1.54, 6.5], ["Ir", 2.221, 2.192, 6.5], ["Ir", 4.828, 2.844, 6.5], ["Ir", 7.435, 3.497, 6.5], ["Ir", 10.043, 4.149, 6.5], ["Ir", 2.96, 4.801, 6.5], ["Ir", 7.442, 1.904, 29.079], ["Ir", 4.834, 1.252, 29.079], ["Ir", 2.227, 0.599, 29.079], ["Ir", 12.267, 10.383, 29.079], ["Ir", 9.66, 9.731, 29.079], ["Ir", 7.052, 9.078, 29.079], ["Ir", 4.445, 8.426, 29.079], ["Ir", 11.527, 7.774, 29.079], ["Ir", 8.92, 7.122, 29.079], ["Ir", 6.313, 6.47, 29.079], ["Ir", 3.706, 5.817, 29.079], ["Ir", 10.788, 5.165, 29.079], ["Ir", 8.181, 4.513, 29.079], ["Ir", 5.574, 3.861, 29.079], ["Ir", 2.966, 3.208, 29.079], ["Ir", 10.049, 2.556, 29.079], ["Ir", 8.555, 2.995, 31.306], ["Ir", 5.948, 2.342, 31.306], ["Ir", 3.341, 1.69, 31.306], ["Ir", 0.733, 1.038, 31.306], ["Ir", 7.816, 0.386, 31.306], ["Ir", 8.166, 10.169, 31.306], ["Ir", 5.559, 9.517, 31.306], ["Ir", 2.951, 8.865, 31.306], ["Ir", 10.034, 8.212, 31.306], ["Ir", 7.426, 7.56, 31.306], ["Ir", 4.819, 6.908, 31.306], ["Ir", 2.212, 6.256, 31.306], ["Ir", 9.294, 5.604, 31.306], ["Ir", 6.687, 4.951, 31.306], ["Ir", 4.08, 4.299, 31.306], ["Ir", 1.473, 3.647, 31.306], ["Ir", 1.139, 1.12, 15.663], ["Ir", 3.768, 1.785, 15.645], ["Ir", 6.323, 2.44, 15.372], ["Ir", 8.923, 3.117, 15.399], ["Ir", 1.873, 3.77, 15.397], ["Ir", 4.467, 4.401, 15.357], ["Ir", 7.023, 5.038, 15.633], ["Ir", 9.665, 5.708, 15.672], ["Ir", 2.605, 6.315, 15.344], ["Ir", 5.194, 6.994, 15.268], ["Ir", 7.807, 7.627, 15.221], ["Ir", 10.433, 8.251, 15.229], ["Ir", 3.327, 8.895, 15.267], ["Ir", 5.914, 9.539, 15.315], ["Ir", 8.516, 10.148, 15.534], ["Ir", 8.195, 0.439, 15.598], ["Ir", 2.241, 2.168, 13.271], ["Ir", 4.843, 2.827, 13.181], ["Ir", 7.447, 3.504, 13.199], ["Ir", 10.032, 4.159, 13.208], ["Ir", 2.943, 4.792, 13.143], ["Ir", 5.565, 5.437, 13.131], ["Ir", 8.181, 6.078, 13.148], ["Ir", 10.792, 6.731, 13.108], ["Ir", 3.711, 7.397, 13.079], ["Ir", 6.326, 8.048, 13.064], ["Ir", 8.934, 8.712, 13.081], ["Ir", 11.525, 9.374, 13.105], ["Ir", 4.438, 10.023, 13.136], ["Ir", 4.098, 0.219, 13.206], ["Ir", 6.709, 0.851, 13.234], ["Ir", 9.32, 1.515, 13.276], ["Ir", 3.338, 3.267, 10.969], ["Ir", 5.948, 3.916, 10.948], ["Ir", 8.554, 4.567, 10.937], ["Ir", 11.155, 5.214, 10.922], ["Ir", 4.076, 5.867, 10.913], ["Ir", 6.687, 6.517, 10.917], ["Ir", 9.295, 7.176, 10.919], ["Ir", 2.214, 7.841, 10.915], ["Ir", 4.823, 8.505, 10.913], ["Ir", 7.432, 9.159, 10.911], ["Ir", 10.04, 9.814, 10.913], ["Ir", 0.0, 0.03, 10.931], ["Ir", 2.603, 0.677, 10.949], ["Ir", 5.206, 1.319, 10.965], ["Ir", 7.82, 1.971, 10.971], ["Ir", 0.735, 2.621, 10.978], ["Ti", 1.592, 5.532, 17.786], ["Ti", 4.346, 6.494, 17.704], ["Ti", 7.208, 7.426, 17.653], ["Ti", 10.251, 8.542, 17.712], ["Ti", 3.57, 9.413, 17.763], ["Ti", 6.475, 10.383, 17.724], ["Ti", 6.394, 0.954, 17.717], ["Ti", 9.251, 1.826, 17.782], ["Ti", 2.45, 2.796, 17.797], ["Ti", 5.457, 3.706, 17.69], ["Ti", 8.43, 4.542, 17.809], ["N", 3.475, 4.626, 18.067], ["N", 6.454, 5.529, 17.787], ["N", 9.382, 6.451, 17.754], ["N", 2.555, 7.46, 17.998], ["N", 5.44, 8.449, 17.932], ["N", 8.364, 9.482, 17.652], ["N", 11.234, 10.386, 17.745], ["N", 1.474, 0.875, 17.835], ["N", 4.357, 1.839, 17.818], ["N", 7.353, 2.772, 18.055], ["N", 10.29, 3.683, 18.14], ["Ti", 3.555, 4.667, 20.066], ["Ti", 6.427, 5.625, 20.038], ["Ti", 9.345, 6.631, 19.94], ["Ti", 2.69, 7.521, 20.01], ["Ti", 5.575, 8.441, 20.017], ["Ti", 8.353, 9.416, 20.152], ["Ti", 11.134, 10.349, 20.141], ["Ti", 1.353, 0.804, 20.097], ["Ti", 4.365, 1.74, 20.026], ["Ti", 7.313, 2.721, 20.047], ["Ti", 10.269, 3.691, 20.124], ["N", 5.443, 3.719, 19.973], ["N", 8.323, 4.648, 19.987], ["N", 11.215, 5.598, 20.026], ["N", 4.528, 6.545, 19.755], ["N", 7.435, 7.504, 19.642], ["N", 10.224, 8.46, 19.684], ["N", 3.49, 9.409, 19.762], ["N", 6.447, 10.353, 19.721], ["N", 6.319, 0.847, 19.723], ["N", 9.237, 1.749, 19.823], ["N", 2.536, 2.756, 20.021], ["Ir", 7.047, 9.056, 22.468], ["Ir", 4.444, 8.411, 22.478], ["Ir", 11.535, 7.822, 22.487], ["Ir", 8.92, 7.183, 22.434], ["Ir", 6.307, 6.522, 22.438], ["Ir", 3.708, 5.869, 22.447], ["Ir", 10.817, 5.251, 22.198], ["Ir", 8.195, 4.525, 22.149], ["Ir", 5.549, 3.855, 22.157], ["Ir", 2.915, 3.151, 22.181], ["Ir", 10.031, 2.514, 22.451], ["Ir", 7.439, 1.856, 22.481], ["Ir", 4.823, 1.199, 22.463], ["Ir", 2.208, 0.565, 22.49], ["Ir", 12.263, 10.394, 22.49], ["Ir", 9.662, 9.736, 22.466], ["Ir", 8.174, 10.15, 24.698], ["Ir", 5.562, 9.497, 24.704], ["Ir", 2.95, 8.854, 24.705], ["Ir", 10.029, 8.205, 24.691], ["Ir", 7.436, 7.548, 24.681], ["Ir", 4.832, 6.898, 24.682], ["Ir", 2.221, 6.245, 24.641], ["Ir", 9.309, 5.586, 24.544], ["Ir", 6.693, 4.923, 24.54], ["Ir", 4.079, 4.268, 24.542], ["Ir", 1.474, 3.641, 24.567], ["Ir", 8.551, 2.999, 24.624], ["Ir", 5.946, 2.343, 24.636], ["Ir", 3.358, 1.686, 24.656], ["Ir", 0.76, 1.023, 24.704], ["Ir", 7.834, 0.373, 24.704], ["Ir", 6.33, 0.828, 26.876], ["Ir", 3.722, 0.168, 26.885], ["Ir", 4.068, 9.945, 26.899], ["Ir", 11.149, 9.289, 26.9], ["Ir", 8.544, 8.631, 26.9], ["Ir", 5.938, 7.978, 26.895], ["Ir", 3.328, 7.322, 26.885], ["Ir", 10.414, 6.667, 26.858], ["Ir", 7.809, 6.019, 26.846], ["Ir", 5.198, 5.371, 26.845], ["Ir", 2.587, 4.72, 26.838], ["Ir", 9.674, 4.081, 26.844], ["Ir", 7.068, 3.435, 26.856], ["Ir", 4.463, 2.788, 26.864], ["Ir", 1.859, 2.135, 26.872], ["Ir", 8.939, 1.484, 26.877]]}, "run_times": ["r²SCAN relaxation of a bulk crystal, in our DFT code, 2 runs (1 to 2 atoms): 6 to 8 s each on 8 vCPUs (AMD EPYC).", "r²SCAN relaxation of the bulk crystals on their common plane lattice, in our DFT code (2 atoms): 186 s on 8 vCPUs (AMD EPYC).", "search for the stack's forms with the learned potentials PET-MAD-XS and PET-MAD, 2 runs (204 atoms): 1,721 to 1,803 s each on 16 vCPUs (AMD EPYC).", "r²SCAN relaxation of the stack, in our DFT code, 6 runs (202 to 204 atoms): 54 to 93 s each on one H200.", "r²SCAN single point of a strained bulk crystal, in our DFT code (1 atoms): 55 s on 16 vCPUs (AMD EPYC).", "r²SCAN single point, in our DFT code, 3 runs (80 to 204 atoms): 94 to 164 s each on one H200.", "r²SCAN relaxation of one of the parted halves, in our DFT code (80 atoms): 295 s on 16 vCPUs (Intel Xeon).", "r²SCAN single point, in our DFT code, in which at least one calculation stopped for want of memory: 649 s on 16 vCPUs (Intel Xeon).", "r²SCAN single point, in our DFT code (80 atoms): 2,037 s on 32 vCPUs (AMD EPYC).", "PBEsol relaxation of a bulk crystal, in our DFT code (1 atoms): 5 s on 8 vCPUs (AMD EPYC).", "PBEsol single point, in our DFT code, in which at least one calculation stopped for want of memory: 268 s on 16 vCPUs (Intel Xeon).", "PBEsol single point, in our DFT code, 2 runs (80 to 124 atoms): 34 to 58 s each on one H100.", "RPBE relaxation of a bulk crystal, in our DFT code (1 atoms): 5 s on 8 vCPUs (AMD EPYC).", "RPBE single point, in our DFT code, in which at least one calculation stopped for want of memory: 249 s on 16 vCPUs (AMD EPYC).", "RPBE single point, in our DFT code (80 atoms): 493 s on 32 vCPUs (AMD EPYC).", "r²SCAN relaxation of one of the parted halves, in our DFT code (124 atoms): 299 s on 32 vCPUs (AMD EPYC).", "r²SCAN single point, in our DFT code, in which at least one calculation stopped for want of memory: 730 s on 32 vCPUs (AMD EPYC).", "r²SCAN single point, in our DFT code (124 atoms): 100 s on one H100.", "RPBE single point, in our DFT code (124 atoms): 56 s on one H100.", "PBEsol single point, in our DFT code, 3 runs (80 to 204 atoms): 34 to 83 s each on one H200.", "RPBE single point, in our DFT code, 3 runs (80 to 204 atoms): 32 to 85 s each on one H200.", "r²SCAN relaxation of one of the parted halves, in our DFT code, 2 runs (80 to 124 atoms): 13 to 27 s each on one H200.", "r²SCAN transmission in our DFT code (364 atoms): 269 s on one H200.", "PBEsol transmission in our DFT code (364 atoms): 204 s on one H200.", "LAK transmission in our DFT code (364 atoms): 264 s on one H200.", "transmission in our DFT code, with no result as it ran out of memory: 197 s on one H200.", "PBEsol+SOC transmission in our DFT code, in which at least one calculation stopped for want of memory, 2 runs: 4 s each on 32 vCPUs (AMD EPYC).", "transmission in our DFT code, with no result as it ran out of memory: 44 s on one H100."]}